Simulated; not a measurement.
{"reaction": "Y(nPr)Cl2 → YCl2 + nPr", "what": "Loss of nPr from dichloro(propyl)yttrium as a radical, in the gas", "ligands": {"nPr": "propyl"}, "about": "Each species is calculated as one uncharged molecule in vacuum, in its lowest form found, whatever its form in a real solid, liquid or vapour. Molecules are chosen to fill series, and some have never been made.", "series": ["Loss of nPr from M(nPr)Cl2 as a radical, in the gas", "Loss of X from YCl2X as a radical, in the gas", "Loss of nPr from Y(nPr)Z2 as a radical, in the gas"], "method": {"program": "The DFT code, in Gaussian basis sets, with all electrons and scalar relativity (X2C).", "structures": "Shapes, conformers and spins were searched with the learned potential OrbMol-v2. The lowest few of each spin were then relaxed in PBE0-D3(BJ), which also gave the harmonic vibrations. That used x2c-TZVPPall on C and H, and the energies' basis on other atoms.", "energies": "Single points on those structures, each with a search for lower electronic states, in x2c-TZVPPall (quadruple zeta from K on) with added diffuse functions, and with no counterpoise correction. Open shells are unrestricted, and so is a singlet where that lowers it. Each species has the spin that is lowest in ωB97M-V, which is the main method. ωB97M(2) is a double hybrid. Its second-order term can fail badly for a partly filled d shell, above all in the first row.", "CCSD(T)": "On restricted Hartree–Fock orbitals, in x2c-TZVPPall, plus MP2's change on going to x2c-QZVPPall with added diffuse functions. Hf to Hg instead have cc-pwCVTZ-PP and cc-pwCVQZ-PP, with core potentials. The valence is correlated, with any shells just under it, and the rest is frozen. It isn't extrapolated to a complete basis.", "thermal_terms": "An ideal gas at 1 bar, of rigid rotors with PBE0-D3(BJ)'s unscaled harmonic vibrations. The entropy of modes under about 100 cm⁻¹ is damped by Grimme's formula. Only one conformer counts, so entropies and free energies of floppy molecules are rough. All the methods share these terms, and the spin–orbit shift.", "charges_and_bond_orders": "Intrinsic charges and spin populations come from the DFT code's own form of intrinsic atomic orbitals, and bond orders are Wiberg–Mayer indices in similar orbitals.", "spin_orbit_coupling": "Its shift is that of self-consistent two-component PBE0, in a triple-zeta basis with spin–orbit core potentials on heavy atoms. A light degenerate radical has its first-order lowering instead, and a free F, Cl or Br atom has its hydride's shift plus that lowering (an atom's from the DFT code's built-in PBE atom)."}, "check_against_measurements": "This reaction counts as unchecked, as the check had too few cases like it. On 30 measured transition metals' bond enthalpies (nearly all to F, Cl or methyl, and none of them to Zr or Hf), ωB97M-V is off by a mean of 18 kJ/mol (4.8%), and passes the marks that were set beforehand.", "check_of_the_search": "Of 139 random reactions that were searched again, with 2.5 times the effort and other random starts, 0 of 263 species and 2 of 32 saddles came out over 4 kJ/mol lower. The largest fall in a barrier was 41 kJ/mol (13%). The reaction enthalpies moved by a mean of 0.1 kJ/mol (0.04%). That leaves out 1 whose repeat hadn't ended.", "products_less_reactants": {"enthalpy_at_298_K_kJ_per_mol": {"ωB97M-V": 285.4, "PBE0-D3(BJ)": 269.9, "r²SCAN-D4": 262.1, "ωB97M(2)": 276.1, "CCSD(T)": 283.3}, "agreement": "The 5 values agree on its sign. They span 23 kJ/mol, or 8% of ωB97M-V's.", "its_parts_kJ_per_mol": {"ωB97M-V electronic energy": 292.3, "spin–orbit shift": 0.0, "PBE0-D3(BJ) zero-point energy": -8.5, "heating to 298 K": 1.7}, "PBE0-D3(BJ)_entropy_at_298_K_J_per_mol_K": 181, "ωB97M-V_Gibbs_energy_at_1_bar_kJ_per_mol": {"298 K": 232, "500 K": 193, "700 K": 155}, "D3(BJ)_dispersion's_part_of_PBE0's_value_kJ_per_mol": 11.2}, "the_broken_bond_in_PBE0-D3(BJ)": {"ligand": "nPr", "distances_Å": {"Y–C": 2.287}, "bond_order": 0.78, "relaxed_force_constant_N_per_m": 168, "ligand's_intrinsic_charge_e": -0.33, "ligand's_Bader_charge_e": -0.57, "electronic_energy_to_part_the_unrelaxed_fragments_kJ_per_mol": 314, "their_relaxation_afterwards_kJ_per_mol": {"the rest": -3, "the ligand": -36}}, "ceilings_on_the_rate": {"method": "A rough ceiling, as no path was searched: the equilibrium constant, times the rate at which the two products would rejoin if every collision of hard spheres 5 Å across did so, and at most kT/h. A barrier to rejoining, a change of spin or the need to line up makes the real rate lower, perhaps by powers of ten. It's the forward rate alone, in the high-pressure limit, so a small molecule at a reactor's pressure can be far slower, and a surface far faster. The rates aren't checked against measurements, and an error of 10 kJ/mol changes one 8-fold at 300 °C. The methods share their entropies, whose error can be tenfold too, and isn't in the spread.", "200 °C": {"log10_of_the_rate_per_s": {"ωB97M-V": -12.1, "PBE0-D3(BJ)": -10.4, "r²SCAN-D4": -9.5, "ωB97M(2)": -11.0, "CCSD(T)": -11.8}, "spread_across_methods_in_powers_of_ten": 2.6, "in_ωB97M-V": {"set_by": "the products' parting", "ΔH_kJ_per_mol": 284, "log10_of_the_prefactor_of_exp(−ΔH/RT)_per_s": 19.3}}, "300 °C": {"log10_of_the_rate_per_s": {"ωB97M-V": -6.6, "PBE0-D3(BJ)": -5.2, "r²SCAN-D4": -4.4, "ωB97M(2)": -5.7, "CCSD(T)": -6.4}, "spread_across_methods_in_powers_of_ten": 2.1, "in_ωB97M-V": {"set_by": "the products' parting", "ΔH_kJ_per_mol": 283, "log10_of_the_prefactor_of_exp(−ΔH/RT)_per_s": 19.2}}, "400 °C": {"log10_of_the_rate_per_s": {"ωB97M-V": -2.7, "PBE0-D3(BJ)": -1.5, "r²SCAN-D4": -0.9, "ωB97M(2)": -2.0, "CCSD(T)": -2.5}, "spread_across_methods_in_powers_of_ten": 1.8, "in_ωB97M-V": {"set_by": "the products' parting", "ΔH_kJ_per_mol": 281, "log10_of_the_prefactor_of_exp(−ΔH/RT)_per_s": 19.1}}}, "species": [{"species": "Y(nPr)Cl2", "name": "dichloro(propyl)yttrium", "formula": "C3H7Cl2Y", "spin": "singlet", "starts_relaxed": {"by the learned potential": 32, "by DFT, until clearly higher": 3}, "in_PBE0-D3(BJ)": {"bonds_to_the_centre": [{"ligand": "nPr", "count": 1, "distances_Å": {"Y–C": 2.287}, "bond_order": 0.78, "relaxed_force_constant_N_per_m": 168, "ligand's_intrinsic_charge_e": -0.33}, {"ligand": "Cl", "count": 2, "distances_Å": {"Y–Cl": 2.465}, "bond_order": 0.88, "relaxed_force_constant_N_per_m": 171, "ligand's_intrinsic_charge_e": -0.46}], "angles_degrees": {"C–Y–Cl": [113, 119], "Cl–Y–Cl": [126]}, "centre's_charge_e": {"intrinsic": 1.25, "Bader": 2.07}, "dipole_moment_D": 4.08, "highest_filled_level_eV": -6.78, "orbital_gap_eV": 4.87, "zero_point_energy_kJ_per_mol": 244.9, "entropy_at_298_K_J_per_mol_K": 416, "strongest_harmonic_infrared_bands_[cm⁻¹,km/mol]": [[327, 41], [357, 85], [369, 55], [496, 90], [2768, 56]], "atoms_Å": "Y 0.000 0.000 0.000; C 2.775 -0.545 1.007; C 1.793 -1.695 0.790; C 0.516 -1.534 1.616; H 3.111 -0.544 2.045; H 3.646 -0.613 0.354; H 2.348 0.464 0.861; H 1.556 -1.765 -0.305; H 2.310 -2.645 0.945; H -0.070 -2.456 1.626; H 0.754 -1.248 2.642; Cl 0.028 2.396 0.576; Cl -1.158 -0.994 -1.930"}}, {"species": "YCl2", "name": "yttrium dichloride", "formula": "Cl2Y", "spin": "doublet", "⟨S²⟩_in_ωB97M-V": 0.75, "starts_relaxed": {"by the learned potential": 8, "by DFT, until clearly higher": 3}, "in_PBE0-D3(BJ)": {"bonds_to_the_centre": [{"ligand": "Cl", "count": 2, "distances_Å": {"Y–Cl": 2.416}, "bond_order": 1.0, "relaxed_force_constant_N_per_m": 193, "ligand's_intrinsic_charge_e": -0.42}], "angles_degrees": {"Cl–Y–Cl": [125]}, "centre's_charge_e": {"intrinsic": 0.84, "Bader": 1.48}, "centre's_intrinsic_spin_population": 1.0, "dipole_moment_D": 3.05, "highest_filled_level_eV": -5.04, "orbital_gap_eV": 2.55, "zero_point_energy_kJ_per_mol": 4.7, "entropy_at_298_K_J_per_mol_K": 309, "strongest_harmonic_infrared_bands_[cm⁻¹,km/mol]": [[350, 23], [376, 106]], "atoms_Å": "Y 0.000 0.000 0.000; Cl 2.415 -0.073 0.029; Cl -1.364 0.538 -1.920"}}, {"species": "nPr", "name": "propyl radical", "formula": "C3H7", "smiles": "[CH2]CC", "spin": "doublet", "⟨S²⟩_in_ωB97M-V": 0.753}], "run_times": ["search over shapes, conformers and spins, with the learned potential OrbMol-v2, 3 runs (3 to 13 atoms): 12 to 84 s each on 4 vCPUs (AMD EPYC).", "PBE0-D3(BJ) relaxations and vibrations, in the DFT code (13 atoms): 282 s on 8 vCPUs (AMD EPYC).", "single points in four functionals, with PBE0's charges and bond orders, in the DFT code (13 atoms): 109 s on 8 vCPUs (AMD EPYC).", "PBE0-D3(BJ) relaxations and vibrations, in the DFT code, 2 runs (3 to 10 atoms): 15 to 136 s each on 4 vCPUs (AMD EPYC).", "single points in four functionals, with PBE0's charges and bond orders, in the DFT code, 2 runs (3 to 10 atoms): 35 to 52 s each on 4 vCPUs (AMD EPYC).", "PBE0 single points without and with spin–orbit coupling, in the DFT code, 3 runs (3 to 13 atoms): 13 to 21 s each on 4 vCPUs (AMD EPYC).", "CCSD(T) in a triple-zeta basis, and MP2 in a quadruple-zeta one, in the DFT code (13 atoms): 107 s on 16 vCPUs (AMD EPYC).", "CCSD(T) in a triple-zeta basis, and MP2 in a quadruple-zeta one, in the DFT code, 2 runs (3 to 10 atoms): 22 to 43 s each on 8 vCPUs (AMD EPYC).", "PBE0-D3(BJ) single points of the two unrelaxed fragments, in the DFT code (3 atoms): 12 s on 4 vCPUs (AMD EPYC)."]}